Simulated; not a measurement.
{"material": "amorphous Si₉₅H₅ at 2.266 g/cm³", "family": "covalent amorphous films", "design": {"base": "Si", "second": "H", "second_percent": 5, "third": null, "third_percent": 0, "fourth": null, "fourth_percent": 0, "packing": 98}, "nominal_atomic_percent": {"H": 5.0, "Si": 95.0}, "method": "One cell of this glass, which learned potentials quenched from the melt and DFT then relaxed. One cell's values scatter about the glass's. Springs hindered gas molecules from forming while it was hot, and where there is Si they also hinder any O from bonding to C or H. The density is an input. So fast a quench leaves far more dangling bonds than a real film has, and the composition may really crystallise or unmix. VASP then calculated the cells in r²SCAN+rVV10 at one k-point, without spin. A cell counts as relaxed if no force is over 0.15 eV/Å. A learned potential proposes how the ions follow a strain or a field, and directions in which it slides are pinned. That can leave one cell's modulus a fifth too high. The moduli are Voigt's averages, an upper bound. Neighbours are counted within 0.4 Å of the sum of their covalent radii but not across four-membered rings, and their means are over the atoms other than hydrogen. The mean bond length averages each kind of bond's median, and leaves out bonds to hydrogen. The formation energy is from the elements' crystals and molecules, whose runs had their own cutoff and k-meshes, with no correction. The electrons' responses are plain r²SCAN's. The spectrum is of independent electrons on a finer mesh, with the empty bands raised by HSE06's shift. The index is at 633 nm, from ε∞ in a finite field, with that spectrum's dispersion. A defect's absorption can pull a cell's index below √ε∞.", "check_against_measurements": {"summary": "Against measurements on deposited films, at their measured densities, this method's mean error, and its root-mean-square error in a change, were: Young's modulus 15% high and 31% (9 cases, and 4 with no value); index 31% high and 76% (10 cases, and 7 with no value); dielectric constant κ 4% low and 23% (13 cases, and 1 with no value). Over amorphous materials of all sorts, they were 1% high and 2% for 50 bond lengths, and 1% high and 13% for 53 coordination numbers. The index did no better than predicting no change. No formation energy or thermal conductivity was compared.", "properties": {"Young's modulus": {"bar": "missed, with an error in a change of 31%, against a bar of 22% and 143% for predicting no change", "least_change_taken_as_resolved": "37%"}, "dielectric constant κ": {"bar": "missed, with an error in a change of 23%, against a bar of 15% and 40% for predicting no change", "least_change_taken_as_resolved": "27%"}, "mean bond length": {"bar": "missed, with an error in a change of 2.7% among films, against a bar of 2% and 22% for predicting no change", "least_change_taken_as_resolved": "4%"}, "mean coordination number": {"bar": "missed, with an error in a change of 13% (15% among films), against a bar of 10% and 69% for predicting no change", "least_change_taken_as_resolved": "17%"}}, "failed": {"refractive index": "an error in a change of 76%, against a bar of 3.5% and 18% for predicting no change"}}, "atoms_in_the_cell": {"H": 4, "Si": 97}, "density_g_per_cm3": 2.266, "youngs_modulus_gpa": 113.087, "mean_coordination": 3.979, "mean_bond_length_angstrom": 2.357, "formation_energy_ev_per_atom": 0.257, "pressure_gpa": -0.437, "bulk_modulus_gpa": 71.243, "shear_modulus_gpa": 45.768, "hse06_gap_between_levels_at_gamma_ev": 0.147, "failures": ["It gave no response to a field. Its gap in r²SCAN is under 0.25 eV, which is too narrow for a finite field."], "structure_from_the_learned_potential": {"cubic_cell_side_angstrom": 12.598, "positions_angstrom": {"H": [[0.673, 4.517, 9.239], [10.245, 4.502, 3.182], [8.214, 3.814, 2.602], [9.753, 7.206, 3.88]], "Si": [[10.723, 4.064, 4.523], [11.51, 6.95, 10.12], [12.244, 5.152, 0.868], [5.298, 0.904, 12.022], [2.027, 7.862, 9.208], [5.14, 2.728, 4.61], [9.75, 10.222, 12.589], [7.296, 5.859, 8.439], [0.919, 7.626, 11.23], [4.422, 11.575, 8.558], [6.161, 6.061, 12.276], [1.012, 1.032, 8.312], [7.237, 5.671, 6.04], [7.646, 9.471, 9.171], [1.603, 9.551, 12.448], [11.896, 4.697, 9.787], [8.023, 0.154, 9.479], [10.366, 3.757, 8.268], [1.328, 4.625, 6.637], [12.22, 7.808, 5.925], [1.033, 10.021, 8.897], [2.142, 8.444, 3.185], [4.88, 2.527, 8.607], [7.894, 11.279, 7.654], [8.432, 5.515, 12.587], [1.76, 12.104, 4.173], [1.854, 0.732, 10.471], [3.756, 6.733, 6.217], [1.695, 2.974, 3.099], [5.97, 8.072, 2.526], [8.64, 7.758, 7.941], [11.102, 11.082, 10.778], [0.455, 9.45, 1.904], [11.436, 1.8, 4.53], [4.899, 4.287, 0.893], [4.323, 1.698, 6.509], [9.103, 4.12, 6.154], [5.314, 8.481, 6.654], [3.922, 4.509, 9.589], [6.115, 8.327, 0.213], [5.191, 5.104, 4.938], [8.278, 3.909, 9.338], [10.237, 0.547, 10.114], [7.066, 11.645, 3.072], [10.124, 11.079, 6.692], [2.619, 6.415, 2.214], [4.264, 9.506, 3.192], [1.437, 2.39, 12.019], [9.747, 8.645, 3.47], [2.615, 5.872, 8.074], [9.711, 1.147, 1.337], [8.274, 3.425, 11.624], [3.067, 4.155, 11.854], [6.499, 2.645, 0.417], [9.401, 7.021, 11.087], [7.134, 12.099, 11.599], [4.154, 8.076, 10.08], [10.266, 0.772, 6.286], [1.742, 5.955, 0.041], [3.985, 9.229, 12.073], [11.139, 9.784, 4.939], [7.188, 2.09, 8.432], [8.409, 11.877, 0.994], [4.172, 0.803, 10.017], [4.904, 11.407, 2.077], [11.286, 10.139, 8.564], [7.466, 8.026, 5.899], [4.703, 10.316, 5.384], [11.019, 7.891, 8.027], [3.911, 2.588, 2.659], [1.09, 1.622, 4.893], [7.958, 2.369, 2.305], [10.84, 8.712, 1.435], [10.143, 2.08, 11.877], [1.171, 1.347, 1.502], [7.078, 1.326, 4.222], [10.417, 6.592, 0.608], [7.558, 9.262, 3.82], [5.148, 11.199, 12.406], [2.186, 11.601, 7.755], [11.985, 3.484, 11.83], [0.889, 11.184, 10.957], [8.11, 8.983, 11.469], [5.641, 12.128, 6.629], [2.457, 10.559, 5.749], [11.259, 1.524, 8.243], [0.811, 5.115, 2.963], [12.445, 5.558, 5.075], [12.38, 11.166, 3.344], [3.16, 0.35, 2.444], [5.362, 9.449, 8.772], [8.206, 1.919, 6.242], [1.908, 8.249, 5.514], [4.901, 5.901, 2.716], [5.531, 6.145, 10.013], [2.055, 2.422, 6.776], [11.653, 0.635, 2.489]]}}, "structure_relaxed_by_dft": {"cubic_cell_side_angstrom": 12.598, "positions_angstrom": {"H": [[0.674, 4.577, 9.219], [10.265, 4.489, 3.173], [8.187, 3.887, 2.583], [9.736, 7.18, 3.889]], "Si": [[10.726, 4.053, 4.525], [11.475, 6.98, 10.187], [12.266, 5.16, 0.846], [5.291, 0.932, 12.009], [2.01, 7.87, 9.224], [5.122, 2.721, 4.586], [9.753, 10.23, 12.596], [7.297, 5.855, 8.44], [0.906, 7.639, 11.243], [4.434, 11.577, 8.576], [6.185, 6.054, 12.278], [1.017, 1.075, 8.322], [7.224, 5.644, 6.052], [7.629, 9.452, 9.179], [1.621, 9.549, 12.461], [11.885, 4.727, 9.781], [8.032, 0.141, 9.479], [10.352, 3.763, 8.277], [1.378, 4.634, 6.622], [12.228, 7.81, 5.942], [1.059, 10.037, 8.893], [2.133, 8.445, 3.189], [4.878, 2.538, 8.607], [7.907, 11.259, 7.655], [8.458, 5.496, 12.595], [1.756, 12.084, 4.16], [1.851, 0.742, 10.472], [3.756, 6.721, 6.237], [1.696, 2.952, 3.099], [5.987, 8.067, 2.54], [8.649, 7.742, 7.946], [11.109, 11.081, 10.785], [0.449, 9.452, 1.897], [11.407, 1.788, 4.52], [4.905, 4.292, 0.899], [4.347, 1.711, 6.512], [9.097, 4.113, 6.158], [5.315, 8.482, 6.669], [3.917, 4.504, 9.602], [6.119, 8.308, 0.225], [5.174, 5.106, 4.934], [8.27, 3.904, 9.34], [10.245, 0.541, 10.109], [7.055, 11.666, 3.06], [10.136, 11.06, 6.697], [2.636, 6.425, 2.208], [4.267, 9.508, 3.194], [1.441, 2.389, 12.031], [9.749, 8.622, 3.469], [2.615, 5.883, 8.106], [9.699, 1.182, 1.328], [8.267, 3.407, 11.617], [3.077, 4.152, 11.877], [6.495, 2.647, 0.4], [9.315, 6.992, 11.015], [7.134, 12.126, 11.598], [4.139, 8.051, 10.119], [10.261, 0.754, 6.291], [1.755, 5.973, 0.034], [4.001, 9.234, 12.1], [11.15, 9.771, 4.934], [7.182, 2.074, 8.437], [8.411, 11.897, 0.987], [4.168, 0.812, 10.014], [4.896, 11.408, 2.062], [11.303, 10.144, 8.573], [7.463, 8.016, 5.902], [4.712, 10.31, 5.385], [11.025, 7.885, 8.052], [3.908, 2.568, 2.64], [1.063, 1.595, 4.885], [7.963, 2.433, 2.291], [10.84, 8.701, 1.428], [10.151, 2.077, 11.86], [1.149, 1.335, 1.498], [7.102, 1.363, 4.2], [10.441, 6.596, 0.549], [7.564, 9.266, 3.83], [5.141, 11.232, 12.381], [2.202, 11.638, 7.745], [11.99, 3.48, 11.811], [0.905, 11.182, 10.96], [8.097, 8.987, 11.481], [5.671, 12.095, 6.65], [2.454, 10.552, 5.753], [11.257, 1.526, 8.243], [0.829, 5.116, 2.966], [12.446, 5.563, 5.072], [12.362, 11.157, 3.34], [3.14, 0.33, 2.435], [5.329, 9.435, 8.802], [8.204, 1.903, 6.241], [1.918, 8.24, 5.52], [4.92, 5.902, 2.717], [5.539, 6.136, 10.019], [2.065, 2.405, 6.741], [11.621, 0.62, 2.477]]}}, "run_times": ["melt and quenches on learned NEPs in LAMMPS, and an anneal on PET-MAD-S 1.6, 6 runs (101 to 106 atoms): 3,440 to 3,745 s each on 4 vCPUs (AMD EPYC).", "r²SCAN+rVV10 relaxation in VASP, 6 runs (101 to 106 atoms): 165 to 576 s each on 16 vCPUs (AMD EPYC, Intel Xeon).", "r²SCAN response to a field in VASP (106 atoms): 1,841 s on 16 vCPUs (AMD EPYC).", "r²SCAN+rVV10 force constants in VASP (106 atoms): 480 s on 16 vCPUs (AMD EPYC).", "r²SCAN+rVV10 elastic constants in VASP, 6 runs (101 to 106 atoms): 391 to 703 s each on 16 vCPUs (AMD EPYC, Intel Xeon).", "HSE06 levels in VASP, 4 runs (101 to 106 atoms): 95 to 107 s each on 16 vCPUs (AMD EPYC, Intel Xeon).", "r²SCAN optical spectrum in VASP, 4 runs (101 to 106 atoms): 164 to 452 s each on 16 vCPUs (AMD EPYC, Intel Xeon).", "r²SCAN response to a field in VASP, with no result, 3 runs: 39 to 64 s each on 16 vCPUs (AMD EPYC, Intel Xeon)."]}